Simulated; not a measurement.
{"material": "TiB₂ on Ge(111)", "family": "metallic compounds on silicon and germanium", "design": {"semiconductor": "Ge", "face": "(111)", "contact": "TiB2"}, "name": "TiB₂ on Ge(111)", "semiconductor": "Ge", "semiconductor_face": "(111)", "contact": "TiB2", "contact_structure": "AlB₂ type", "contact_space_group": "P6/mmm", "spin": "none, so any magnetic order is left out", "terminating_element": null, "segregated_element": null, "method": "Periodic cells of alternating semiconductor and contact, each with two interfaces and its own orientation of the contact, which takes the strain. The learned potential PET-MAD chose each cell's endings and arrangement. Our DFT code then relaxed all but the semiconductor's middle in r²SCAN (PAW, 480 eV). A barrier joins r²SCAN's Fermi level to the bulk's HSE06 band edges through the electrostatic potential in that middle, with spin–orbit coupling in the valence edge. It and the interface energy are means of the cell's two interfaces. The interface energy is against the bulk semiconductor and the strained contact, whose strain energy is the learned potential's, at the chemical potentials given, which are in the middle of any range that is left free, and against the pure element for any added atoms. That with no reservoir has each cell at the potentials that favour it least, of those that the two crystals allow. A relaxation has settled once its forces are under 0.12 eV/Å and the next step promises under 0.03 eV, or once they are under 0.35 eV/Å and two steps have gained under 0.03 eV.", "check_against_measurements": {"summary": "This method failed its comparison with measurements on such contacts. Against published barriers of 12 compound contacts on Si and Ge, half of them sputtered nitrides and most with one reading, it was 0.30 eV off (root mean square). The difference between two contacts was 0.36 eV off, which is worse than the 0.26 eV of predicting none, and had the right sign in only 7 of 18 pairs that differ by 0.2 eV or more. Three of the nitrides, including the worst miss, had an amorphous layer at the interface, which the calculation lacks, but it fails without them too. SiGe and interface energies are unchecked. So these values are this method's, and aren't known to be a real contact's.", "properties": {}}, "known_limit": "In the comparison with measurements, six of the seven contacts on Ge whose electron barriers were calculated under 0.35 eV measure 0.49 to 0.60 eV. So a low calculated electron barrier on Ge, or a high one for holes, is probably not a real contact's.", "notes": ["every interface is clean and at 0 K; the search lets the outer 3 to 4 Å of each crystal mix, which for a reactive metal can take up most or all of the contact, as that may be only 11 Å thick", "the search is short and can miss the lowest arrangement, and the barriers have no image lowering or band bending", "the k-mesh is shifted to leave out the zone's centre, so states at a band's very edge aren't sampled; a negative barrier means that the Fermi level lies in the band, and its size is rough", "VASP supplied the band edges' small steps from the k-mesh to the true extrema, and the spin–orbit shift"], "caution": "Some of these results are doubtful; see the notes after them.", "electron_barrier_eV": 0.72, "hole_barrier_eV": -0.07, "hse06_band_gap_eV": 0.65, "interface_energy_J_per_m2": 1.82, "interface_energy_with_no_reservoir_J_per_m2": 3.5, "values_are": "means over the cells", "cells_without_a_result": 0, "barrier_standard_error_eV": 0.1, "barrier_standard_error_is": "from the 0.14 eV by which such a contact's cells usually scatter", "chemical_potentials_against_the_elements_eV": {"Ge": 0.0, "Ti": -1.68, "B": -0.84}, "cells": [{"contact_face": "(0001)", "contact_strains_percent": [0.3, 0.3], "area_angstrom2": 55.8, "formula": "B56Ge62Ti35", "electron_barrier_eV": 0.76, "hole_barrier_eV": -0.11, "interface_energy_J_per_m2": 1.86, "k_mesh": [4, 4, 1], "largest_force_eV_per_angstrom": 0.036, "relaxation_settled": true, "thickest_mixed_layer_angstrom": 0.0, "contact_atoms": 91, "contact_atoms_over_3.6_angstrom_from_the_semiconductors": 75, "structure_from_the_learned_potential": {"lattice_angstrom": [[8.027, 0.0, 0.0], [-4.013, 6.951, 0.0], [3.443, -0.646, 39.113]], "species": ["Ti", "Ti", "Ti", "Ti", "Ti", "Ti", "Ti", "B", "B", "B", "B", "B", "B", "B", "B", "B", "B", "B", "B", "B", "B", "Ti", "Ti", "Ti", "Ti", "Ti", "Ti", "Ti", "Ge", "Ge", "Ge", "Ge", "Ge", "Ge", "Ge", "Ge", "Ge", "Ge", "Ge", "Ge", "Ge", "Ge", "Ge", "Ge", "Ge", "Ge", "Ge", "Ge", "Ge", "Ge", "Ge", "Ge", "Ge", "Ge", "Ge", "Ge", "Ge", "Ge", "Ge", "Ge", "Ge", "Ge", "Ge", "Ge", "Ge", "Ge", "Ge", "Ge", "Ge", "Ge", "Ge", "Ge", "Ge", "Ge", "Ge", "Ge", "Ge", "Ge", "Ge", "Ge", "Ge", "Ge", "Ge", "Ge", "Ge", "Ge", "Ge", "Ge", "Ge", "Ge", "Ti", "Ti", "Ti", "Ti", "Ti", "Ti", "Ti", "B", "B", "B", "B", "B", "B", "B", "B", "B", "B", "B", "B", "B", "B", "Ti", "Ti", "Ti", "Ti", "Ti", "Ti", "Ti", "B", "B", "B", "B", "B", "B", "B", "B", "B", "B", "B", "B", "B", "B", "Ti", "Ti", "Ti", "Ti", "Ti", "Ti", "Ti", "B", "B", "B", "B", "B", "B", "B", "B", "B", "B", "B", "B", "B", "B"], "cartesian_positions_angstrom": [[-3.154, 6.776, -16.334], [1.434, 2.813, -16.334], [3.734, 0.821, -16.334], [-0.855, 4.793, -16.33], [4.301, 3.804, -16.33], [6.594, 1.813, -16.33], [2.009, 5.787, -16.324], [2.009, 1.154, -14.768], [-2.571, 5.121, -14.735], [-0.29, 3.137, -14.735], [4.876, 2.154, -14.736], [0.296, 6.117, -14.72], [2.58, 4.139, -14.72], [7.165, 0.155, -14.72], [-1.424, 6.446, -14.716], [0.283, 1.48, -14.715], [3.155, 2.485, -14.716], [0.862, 4.466, -14.698], [3.727, 5.454, -14.698], [5.452, 0.49, -14.698], [-2.004, 3.47, -14.697], [-3.122, 6.778, -13.203], [1.423, 2.785, -13.202], [3.717, 0.846, -13.206], [-0.838, 4.788, -13.144], [4.302, 3.819, -13.147], [6.582, 1.802, -13.147], [2.011, 5.788, -13.095], [2.009, 1.157, -11.139], [-0.352, 3.004, -11.047], [-2.431, 5.152, -11.045], [4.768, 2.263, -11.05], [0.2, 6.374, -11.03], [7.419, 0.135, -11.032], [2.414, 3.942, -11.032], [-1.994, 3.482, -8.885], [2.008, 1.16, -7.953], [0.042, 6.841, -8.586], [3.898, 6.976, -8.591], [2.091, 3.566, -8.591], [5.965, 1.214, -7.761], [4.091, 4.66, -7.762], [-0.008, 4.562, -7.759], [2.007, 1.158, -5.325], [0.0, 4.634, -5.325], [6.02, 1.158, -5.325], [4.013, 4.634, -5.325], [4.013, 2.317, -4.506], [2.007, 5.793, -4.506], [0.0, 2.317, -4.506], [-2.007, 5.793, -4.506], [4.013, 2.317, -2.048], [2.007, 5.793, -2.048], [0.0, 2.317, -2.048], [-2.007, 5.793, -2.048], [-2.007, 3.476, -1.229], [-4.013, 6.951, -1.229], [2.007, 3.476, -1.229], [0.0, 6.951, -1.229], [6.02, 3.476, 1.229], [4.013, 6.951, 1.229], [2.007, 3.476, 1.229], [0.0, 6.951, 1.229], [0.0, 4.634, 2.048], [2.007, 1.158, 2.048], [4.013, 4.634, 2.048], [6.02, 1.158, 2.048], [0.0, 4.634, 4.506], [2.007, 1.158, 4.506], [4.013, 4.634, 4.506], [6.02, 1.158, 4.506], [2.007, 5.793, 5.325], [4.013, 2.317, 5.325], [-2.007, 5.793, 5.325], [0.0, 2.317, 5.325], [-0.078, 2.291, 7.763], [4.021, 2.394, 7.762], [-1.953, 5.741, 7.762], [0.111, -0.026, 8.592], [1.921, 3.389, 8.591], [3.971, 0.113, 8.593], [2.001, 5.794, 7.936], [-2.015, 3.475, 8.882], [-3.395, 6.814, 11.027], [3.816, 0.604, 11.03], [1.593, 3.016, 11.029], [-0.763, 4.695, 11.048], [4.35, 3.954, 11.047], [6.447, 1.8, 11.046], [2.008, 5.801, 11.143], [2.008, 1.168, 13.09], [-0.28, 3.135, 13.144], [-2.562, 5.15, 13.146], [4.858, 2.169, 13.144], [0.301, 6.107, 13.202], [7.142, 0.177, 13.199], [2.6, 4.17, 13.202], [-2.004, 3.485, 14.695], [-1.434, 6.466, 14.695], [0.291, 1.501, 14.695], [3.156, 2.49, 14.695], [0.863, 4.471, 14.713], [5.443, 0.51, 14.712], [3.736, 5.476, 14.712], [1.438, 2.816, 14.716], [3.722, 0.838, 14.716], [-3.146, 6.801, 14.716], [-0.858, 4.802, 14.732], [6.59, 1.834, 14.732], [4.309, 3.819, 14.733], [2.01, 5.802, 14.765], [2.01, 1.168, 16.323], [-0.282, 3.152, 16.33], [7.173, 0.179, 16.333], [2.585, 4.143, 16.334], [4.874, 2.162, 16.33], [-2.575, 5.142, 16.33], [0.285, 6.134, 16.334], [1.438, 2.823, 17.944], [0.864, 4.478, 17.944], [4.304, 3.817, 17.945], [3.731, 5.472, 17.944], [2.011, 5.803, 17.946], [5.45, 0.507, 17.944], [3.73, 0.838, 17.944], [3.157, 2.492, 17.942], [-0.856, 4.809, 17.945], [-1.43, 6.466, 17.942], [-3.148, 6.796, 17.944], [0.291, 1.5, 17.942], [6.597, 1.831, 17.945], [-2.003, 3.486, 17.942], [2.585, 4.147, 19.556], [-2.575, 5.141, 19.556], [7.172, 0.176, 19.556], [4.878, 2.162, 19.555], [0.291, 6.134, 19.556], [2.011, 1.169, 19.555], [-0.282, 3.155, 19.556], [1.439, 2.824, 21.168], [0.865, 4.479, 21.166], [4.306, 3.818, 21.168], [3.732, 5.472, 21.166], [2.012, 5.803, 21.167], [5.452, 0.507, 21.164], [3.732, 0.838, 21.167], [3.158, 2.493, 21.165], [-0.855, 4.81, 21.168], [-1.429, 6.465, 21.166], [-3.148, 6.796, 21.168], [0.292, 1.5, 21.165], [6.598, 1.831, 21.167], [-2.002, 3.487, 21.166]]}, "structure_relaxed_in_r2scan": {"lattice_angstrom": [[8.027, 0.0, 0.0], [-4.013, 6.951, 0.0], [3.491, -0.681, 39.219]], "species": ["Ti", "Ti", "Ti", "Ti", "Ti", "Ti", "Ti", "B", "B", "B", "B", "B", "B", "B", "B", "B", "B", "B", "B", "B", "B", "Ti", "Ti", "Ti", "Ti", "Ti", "Ti", "Ti", "Ge", "Ge", "Ge", "Ge", "Ge", "Ge", "Ge", "Ge", "Ge", "Ge", "Ge", "Ge", "Ge", "Ge", "Ge", "Ge", "Ge", "Ge", "Ge", "Ge", "Ge", "Ge", "Ge", "Ge", "Ge", "Ge", "Ge", "Ge", "Ge", "Ge", "Ge", "Ge", "Ge", "Ge", "Ge", "Ge", "Ge", "Ge", "Ge", "Ge", "Ge", "Ge", "Ge", "Ge", "Ge", "Ge", "Ge", "Ge", "Ge", "Ge", "Ge", "Ge", "Ge", "Ge", "Ge", "Ge", "Ge", "Ge", "Ge", "Ge", "Ge", "Ge", "Ti", "Ti", "Ti", "Ti", "Ti", "Ti", "Ti", "B", "B", "B", "B", "B", "B", "B", "B", "B", "B", "B", "B", "B", "B", "Ti", "Ti", "Ti", "Ti", "Ti", "Ti", "Ti", "B", "B", "B", "B", "B", "B", "B", "B", "B", "B", "B", "B", "B", "B", "Ti", "Ti", "Ti", "Ti", "Ti", "Ti", "Ti", "B", "B", "B", "B", "B", "B", "B", "B", "B", "B", "B", "B", "B", "B"], "cartesian_positions_angstrom": [[-3.188, 6.797, -16.395], [1.401, 2.834, -16.393], [3.704, 0.84, -16.391], [-0.886, 4.814, -16.385], [4.271, 3.824, -16.388], [6.562, 1.834, -16.388], [1.977, 5.807, -16.382], [1.977, 1.175, -14.804], [-2.604, 5.142, -14.781], [-0.319, 3.159, -14.775], [4.846, 2.172, -14.778], [0.262, 6.138, -14.766], [2.548, 4.156, -14.767], [7.134, 0.175, -14.773], [-1.456, 6.465, -14.773], [0.252, 1.501, -14.778], [3.123, 2.502, -14.77], [0.833, 4.485, -14.749], [3.695, 5.472, -14.757], [5.418, 0.508, -14.749], [-2.034, 3.49, -14.758], [-3.173, 6.801, -13.283], [1.39, 2.81, -13.253], [3.686, 0.857, -13.259], [-0.874, 4.813, -13.193], [4.278, 3.82, -13.217], [6.567, 1.826, -13.203], [1.977, 5.807, -13.142], [1.958, 1.166, -11.21], [-0.423, 2.99, -11.051], [-2.49, 5.177, -11.094], [4.797, 2.292, -11.067], [0.15, 6.389, -11.066], [7.353, 0.1, -11.071], [2.474, 4.044, -11.096], [-1.973, 3.436, -8.799], [2.022, 1.151, -7.94], [0.047, 6.841, -8.612], [3.922, 6.958, -8.613], [2.105, 3.549, -8.641], [5.985, 1.179, -7.759], [4.096, 4.643, -7.77], [0.009, 4.561, -7.768], [2.007, 1.158, -5.325], [0.0, 4.634, -5.325], [6.02, 1.158, -5.325], [4.013, 4.634, -5.325], [4.013, 2.317, -4.506], [2.007, 5.793, -4.506], [0.0, 2.317, -4.506], [-2.007, 5.793, -4.506], [4.013, 2.317, -2.048], [2.007, 5.793, -2.048], [0.0, 2.317, -2.048], [-2.007, 5.793, -2.048], [-2.007, 3.476, -1.229], [-4.013, 6.951, -1.229], [2.007, 3.476, -1.229], [0.0, 6.951, -1.229], [6.02, 3.476, 1.229], [4.013, 6.951, 1.229], [2.007, 3.476, 1.229], [0.0, 6.951, 1.229], [0.0, 4.634, 2.048], [2.007, 1.158, 2.048], [4.013, 4.634, 2.048], [6.02, 1.158, 2.048], [0.0, 4.634, 4.506], [2.007, 1.158, 4.506], [4.013, 4.634, 4.506], [6.02, 1.158, 4.506], [2.007, 5.793, 5.325], [4.013, 2.317, 5.325], [-2.007, 5.793, 5.325], [0.0, 2.317, 5.325], [-0.087, 2.314, 7.768], [4.0, 2.395, 7.766], [-1.976, 5.776, 7.757], [0.088, -0.001, 8.608], [1.903, 3.407, 8.637], [3.961, 0.115, 8.608], [1.988, 5.805, 7.938], [-2.046, 3.52, 8.796], [-3.346, 6.858, 11.065], [3.85, 0.575, 11.06], [1.53, 2.916, 11.09], [-0.792, 4.672, 11.06], [4.43, 3.97, 11.044], [6.496, 1.784, 11.086], [2.046, 5.797, 11.201], [2.029, 1.155, 13.134], [-0.272, 3.142, 13.207], [-2.561, 5.137, 13.194], [4.879, 2.15, 13.183], [0.32, 6.105, 13.25], [7.179, 0.162, 13.273], [2.615, 4.152, 13.243], [-1.987, 3.473, 14.748], [-1.413, 6.455, 14.739], [0.311, 1.491, 14.747], [3.173, 2.478, 14.738], [0.883, 4.461, 14.76], [5.462, 0.498, 14.763], [3.753, 5.462, 14.767], [1.457, 2.806, 14.756], [3.744, 0.825, 14.756], [-3.128, 6.788, 14.763], [-0.84, 4.79, 14.768], [6.61, 1.82, 14.771], [4.325, 3.804, 14.765], [2.028, 5.788, 14.794], [2.028, 1.156, 16.371], [-0.266, 3.14, 16.377], [7.193, 0.166, 16.384], [2.604, 4.129, 16.382], [4.891, 2.149, 16.374], [-2.557, 5.129, 16.377], [0.301, 6.123, 16.38], [1.455, 2.81, 17.992], [0.881, 4.466, 17.99], [4.322, 3.804, 17.993], [3.747, 5.458, 17.992], [2.028, 5.79, 17.994], [5.467, 0.493, 17.991], [3.748, 0.825, 17.993], [3.174, 2.479, 17.99], [-0.838, 4.796, 17.994], [-1.413, 6.452, 17.989], [-3.132, 6.783, 17.991], [0.308, 1.487, 17.99], [6.614, 1.818, 17.993], [-1.986, 3.473, 17.987], [2.601, 4.134, 19.604], [-2.558, 5.128, 19.604], [7.189, 0.162, 19.604], [4.894, 2.148, 19.603], [0.306, 6.121, 19.603], [2.026, 1.155, 19.602], [-0.266, 3.141, 19.603], [1.455, 2.81, 21.22], [0.881, 4.465, 21.213], [4.321, 3.804, 21.217], [3.747, 5.458, 21.214], [2.029, 5.789, 21.216], [5.467, 0.493, 21.212], [3.748, 0.824, 21.215], [3.173, 2.479, 21.214], [-0.839, 4.795, 21.217], [-1.413, 6.45, 21.216], [-3.132, 6.782, 21.218], [0.307, 1.486, 21.213], [6.614, 1.817, 21.217], [-1.986, 3.472, 21.215]]}}, {"contact_face": "(0001)", "contact_strains_percent": [1.3, 1.3], "area_angstrom2": 97.6, "formula": "B96Ge107Ti60", "electron_barrier_eV": 0.69, "hole_barrier_eV": -0.03, "interface_energy_J_per_m2": 1.79, "rough_electron_barriers_at_the_semiconductors_upper_and_lower_faces_from_the_field_in_its_middle_eV": [0.62, 0.75], "k_mesh": [4, 4, 1], "largest_force_eV_per_angstrom": 0.068, "relaxation_settled": true, "thickest_mixed_layer_angstrom": 0.0, "contact_atoms": 156, "contact_atoms_over_3.6_angstrom_from_the_semiconductors": 130, "structure_from_the_learned_potential": {"lattice_angstrom": [[-2.007, 10.427, 0.0], [-8.027, -6.951, 0.0], [3.279, 0.749, 39.078]], "species": ["Ti", "Ti", "Ti", "Ti", "Ti", "Ti", "Ti", "Ti", "Ti", "Ti", "Ti", "Ti", "B", "B", "B", "B", "B", "B", "B", "B", "B", "B", "B", "B", "B", "B", "B", "B", "B", "B", "B", "B", "B", "B", "B", "B", "Ti", "Ti", "Ti", "Ti", "Ti", "Ti", "Ti", "Ti", "Ti", "Ti", "Ti", "Ti", "Ge", "Ge", "Ge", "Ge", "Ge", "Ge", "Ge", "Ge", "Ge", "Ge", "Ge", "Ge", "Ge", "Ge", "Ge", "Ge", "Ge", "Ge", "Ge", "Ge", "Ge", "Ge", "Ge", "Ge", "Ge", "Ge", "Ge", "Ge", "Ge", "Ge", "Ge", "Ge", "Ge", "Ge", "Ge", "Ge", "Ge", "Ge", "Ge", "Ge", "Ge", "Ge", "Ge", "Ge", "Ge", "Ge", "Ge", "Ge", "Ge", "Ge", "Ge", "Ge", "Ge", "Ge", "Ge", "Ge", "Ge", "Ge", "Ge", "Ge", "Ge", "Ge", "Ge", "Ge", "Ge", "Ge", "Ge", "Ge", "Ge", "Ge", "Ge", "Ge", "Ge", "Ge", "Ge", "Ge", "Ge", "Ge", "Ge", "Ge", "Ge", "Ge", "Ge", "Ge", "Ge", "Ge", "Ge", "Ge", "Ge", "Ge", "Ge", "Ge", "Ge", "Ge", "Ge", "Ge", "Ge", "Ge", "Ge", "Ge", "Ge", "Ge", "Ge", "Ge", "Ge", "Ge", "Ge", "Ti", "Ti", "Ti", "Ti", "Ti", "Ti", "Ti", "Ti", "Ti", "Ti", "Ti", "Ti", "B", "B", "B", "B", "B", "B", "B", "B", "B", "B", "B", "B", "B", "B", "B", "B", "B", "B", "B", "B", "B", "B", "B", "B", "Ti", "Ti", "Ti", "Ti", "Ti", "Ti", "Ti", "Ti", "Ti", "Ti", "Ti", "Ti", "B", "B", "B", "B", "B", "B", "B", "B", "B", "B", "B", "B", "B", "B", "B", "B", "B", "B", "B", "B", "B", "B", "B", "B", "Ti", "Ti", "Ti", "Ti", "Ti", "Ti", "Ti", "Ti", "Ti", "Ti", "Ti", "Ti", "B", "B", "B", "B", "B", "B", "B", "B", "B", "B", "B", "B", "B", "B", "B", "B", "B", "B", "B", "B", "B", "B", "B", "B"], "cartesian_positions_angstrom": [[-9.972, 2.726, -16.325], [-7.958, 0.397, -16.329], [-6.951, 3.301, -16.327], [-5.953, 6.195, -16.326], [-2.944, 6.766, -16.323], [-2.945, -1.326, -16.32], [-5.956, -1.914, -16.319], [-6.964, -4.808, -16.312], [-4.944, 0.988, -16.31], [-8.964, -2.502, -16.302], [-3.94, 3.876, -16.302], [-1.942, 1.568, -16.294], [-8.295, 2.138, -14.765], [-3.279, 8.513, -14.748], [-7.294, 5.042, -14.748], [-4.283, -2.489, -14.754], [-9.298, -0.767, -14.728], [-6.284, -0.172, -14.73], [-9.634, 0.975, -14.722], [-8.634, 3.879, -14.713], [-7.286, -3.082, -14.696], [-4.278, 5.613, -14.719], [-8.302, -5.97, -14.693], [-4.618, 7.353, -14.714], [-5.276, 2.722, -14.709], [-6.618, 1.562, -14.708], [-3.28, 0.416, -14.691], [-5.622, -3.652, -14.7], [-7.621, -1.339, -14.697], [-4.616, -0.744, -14.697], [-5.615, 4.463, -14.698], [-1.607, -0.17, -14.682], [-2.271, 3.3, -14.665], [-2.605, 5.031, -14.666], [-8.628, -4.235, -14.648], [-3.61, 2.146, -14.645], [-6.968, 3.307, -13.23], [-7.979, 0.41, -13.218], [-9.937, 2.677, -13.199], [-2.948, -1.354, -13.203], [-2.95, 6.801, -13.185], [-5.968, 6.22, -13.19], [-5.924, -1.902, -13.182], [-6.932, -4.858, -13.131], [-8.908, -2.477, -13.117], [-4.987, 0.987, -13.112], [-3.97, 3.896, -13.102], [-1.943, 1.556, -13.068], [-4.14, -2.424, -11.129], [-8.214, 2.178, -11.116], [-3.272, 8.464, -11.094], [-7.167, 4.908, -11.122], [-9.338, -0.699, -11.103], [-6.685, -3.26, -11.027], [-4.404, 5.7, -11.069], [-3.352, 0.229, -11.043], [-6.531, -0.244, -11.091], [-8.43, -6.318, -11.028], [-5.493, 2.734, -11.045], [-2.221, 3.61, -11.027], [-8.016, -0.053, -8.875], [-4.003, 6.955, -8.819], [-3.936, 0.046, -8.622], [-6.138, -3.442, -8.599], [-4.018, -2.321, -7.917], [-8.026, -6.863, -8.633], [-5.916, 3.391, -8.644], [-2.049, 3.476, -8.581], [-1.972, 8.122, -7.85], [-7.97, 4.631, -7.85], [-6.023, 1.094, -7.779], [-8.096, -2.272, -7.757], [-4.01, 4.668, -7.752], [-1.985, 1.19, -7.722], [-8.027, -2.317, -5.325], [-2.007, 8.11, -5.325], [-6.02, 1.158, -5.325], [-8.027, 4.634, -5.325], [-2.007, 1.158, -5.325], [-4.013, 4.634, -5.325], [-4.013, -2.317, -5.325], [-6.02, -1.158, -4.506], [-8.027, 2.317, -4.506], [-4.013, 2.317, -4.506], [-6.02, 5.793, -4.506], [-8.027, -4.634, -4.506], [-2.007, 5.793, -4.506], [-2.007, -1.158, -4.506], [-6.02, -1.158, -2.048], [-8.027, 2.317, -2.048], [-4.013, 2.317, -2.048], [-6.02, 5.793, -2.048], [-8.027, -4.634, -2.048], [-2.007, 5.793, -2.048], [-2.007, -1.158, -2.048], [-4.013, 0.0, -1.229], [-6.02, 3.476, -1.229], [-2.007, 3.476, -1.229], [-4.013, 6.951, -1.229], [-6.02, -3.476, -1.229], [-8.027, 0.0, -1.229], [-2.007, 10.427, -1.229], [-4.013, 0.0, 1.229], [-6.02, 3.476, 1.229], [-2.007, 3.476, 1.229], [-4.013, 6.951, 1.229], [-6.02, -3.476, 1.229], [-8.027, 0.0, 1.229], [0.0, 0.0, 1.229], [-2.007, 1.158, 2.048], [-4.013, 4.634, 2.048], [-8.027, -2.317, 2.048], [-2.007, 8.11, 2.048], [-4.013, -2.317, 2.048], [-6.02, 1.158, 2.048], [-8.027, 4.634, 2.048], [-2.007, 1.158, 4.506], [-4.013, 4.634, 4.506], [-8.027, -2.317, 4.506], [-2.007, 8.11, 4.506], [-4.013, -2.317, 4.506], [-6.02, 1.158, 4.506], [-8.027, 4.634, 4.506], [-8.027, -4.634, 5.325], [-2.007, 5.793, 5.325], [-6.02, -1.158, 5.325], [-8.027, 2.317, 5.325], [-2.007, -1.158, 5.325], [-4.013, 2.317, 5.325], [-6.02, 5.793, 5.325], [-3.983, 2.33, 7.754], [-8.059, -4.606, 7.754], [-2.022, 5.757, 7.756], [-6.063, 5.79, 7.794], [-1.99, -1.186, 7.792], [-6.007, -1.123, 7.793], [-8.031, 2.318, 7.908], [-6.083, -3.439, 8.587], [-4.021, 6.888, 8.584], [-3.957, 0.035, 8.588], [-2.013, 3.475, 8.645], [-5.942, 3.485, 8.666], [-8.065, -0.077, 8.659], [-0.053, 0.07, 8.66], [-6.379, -3.312, 11.034], [-3.988, 6.601, 11.032], [-3.693, 0.226, 11.036], [-8.207, -0.746, 11.039], [-5.27, 3.678, 11.043], [-0.535, 0.541, 11.043], [-2.017, 3.459, 11.104], [-7.881, 4.433, 11.14], [-1.889, 8.322, 11.142], [-6.26, 1.142, 11.146], [-4.029, -2.313, 11.134], [-1.709, 1.706, 13.104], [-8.663, -2.342, 13.102], [-3.679, 4.084, 13.106], [-5.716, 6.338, 13.122], [-2.645, -1.181, 13.124], [-5.694, -1.71, 13.128], [-6.722, -4.69, 13.224], [-6.705, 3.418, 13.222], [-9.649, 2.898, 13.223], [-7.727, 0.612, 13.226], [-2.622, 6.943, 13.224], [-4.711, 1.197, 13.229], [-5.353, -3.475, 14.674], [-4.357, 7.519, 14.675], [-4.342, -0.591, 14.676], [-8.376, -4.062, 14.685], [-4.016, -2.325, 14.691], [-4.016, 5.786, 14.69], [-7.025, -2.903, 14.692], [-2.337, 5.195, 14.686], [-3.339, 2.321, 14.688], [-1.344, -0.009, 14.693], [-5.352, 4.631, 14.694], [-3.011, 0.57, 14.693], [-7.357, -1.169, 14.694], [-2.008, 3.468, 14.688], [-7.028, 5.208, 14.718], [-3.013, 8.678, 14.718], [-6.019, -0.006, 14.72], [-9.023, -0.599, 14.716], [-8.044, -5.803, 14.718], [-5.012, 2.904, 14.717], [-8.028, 2.31, 14.754], [-8.362, 4.052, 14.765], [-9.369, 1.151, 14.767], [-6.353, 1.73, 14.767], [-5.687, 6.368, 16.308], [-2.68, -1.168, 16.308], [-5.684, -1.748, 16.308], [-8.695, -2.329, 16.31], [-1.678, 1.732, 16.31], [-3.676, 4.052, 16.31], [-6.694, -4.633, 16.319], [-2.682, 6.936, 16.319], [-4.674, 1.15, 16.32], [-9.71, 2.892, 16.335], [-6.683, 3.476, 16.335], [-7.691, 0.563, 16.335], [-8.027, 2.31, 17.936], [-9.366, 1.15, 17.935], [-7.024, -2.903, 17.929], [-8.363, -4.061, 17.926], [-8.029, -5.798, 17.932], [-1.341, -0.006, 17.928], [-3.013, 8.681, 17.93], [-4.35, 7.523, 17.925], [-4.014, 5.785, 17.927], [-5.35, 4.63, 17.928], [-9.031, -0.589, 17.931], [-2.341, 5.205, 17.925], [-2.007, 3.468, 17.926], [-3.344, 2.311, 17.925], [-3.01, 0.572, 17.927], [-4.348, -0.587, 17.925], [-4.014, -2.325, 17.925], [-5.352, -3.482, 17.926], [-7.024, 5.209, 17.931], [-8.363, 4.05, 17.936], [-5.015, 2.89, 17.93], [-6.353, 1.731, 17.935], [-6.018, -0.009, 17.931], [-7.357, -1.169, 17.929], [-9.701, 2.891, 19.542], [-8.694, -2.326, 19.541], [-1.672, 1.732, 19.54], [-2.677, -1.166, 19.538], [-5.687, 6.367, 19.54], [-2.676, 6.943, 19.539], [-3.677, 4.049, 19.537], [-4.68, 1.15, 19.538], [-5.685, -1.747, 19.541], [-6.69, -4.638, 19.544], [-6.689, 3.471, 19.542], [-7.692, 0.57, 19.542], [-8.027, 2.31, 21.147], [-9.365, 1.152, 21.148], [-7.022, -2.904, 21.157], [-8.359, -4.061, 21.157], [-8.026, -5.797, 21.154], [-1.338, -0.005, 21.15], [-3.01, 8.683, 21.146], [-4.349, 7.524, 21.148], [-4.014, 5.786, 21.146], [-5.352, 4.629, 21.148], [-9.029, -0.589, 21.149], [-2.339, 5.206, 21.149], [-2.004, 3.469, 21.15], [-3.342, 2.311, 21.148], [-3.008, 0.572, 21.147], [-4.348, -0.588, 21.15], [-4.014, -2.325, 21.151], [-5.352, -3.483, 21.157], [-7.025, 5.208, 21.153], [-8.362, 4.051, 21.153], [-5.016, 2.89, 21.144], [-6.354, 1.73, 21.148], [-6.019, -0.01, 21.149], [-7.357, -1.168, 21.154]]}, "structure_relaxed_in_r2scan": {"lattice_angstrom": [[-2.007, 10.427, 0.0], [-8.027, -6.951, 0.0], [3.289, 0.633, 39.096]], "species": ["Ti", "Ti", "Ti", "Ti", "Ti", "Ti", "Ti", "Ti", "Ti", "Ti", "Ti", "Ti", "B", "B", "B", "B", "B", "B", "B", "B", "B", "B", "B", "B", "B", "B", "B", "B", "B", "B", "B", "B", "B", "B", "B", "B", "Ti", "Ti", "Ti", "Ti", "Ti", "Ti", "Ti", "Ti", "Ti", "Ti", "Ti", "Ti", "Ge", "Ge", "Ge", "Ge", "Ge", "Ge", "Ge", "Ge", "Ge", "Ge", "Ge", "Ge", "Ge", "Ge", "Ge", "Ge", "Ge", "Ge", "Ge", "Ge", "Ge", "Ge", "Ge", "Ge", "Ge", "Ge", "Ge", "Ge", "Ge", "Ge", "Ge", "Ge", "Ge", "Ge", "Ge", "Ge", "Ge", "Ge", "Ge", "Ge", "Ge", "Ge", "Ge", "Ge", "Ge", "Ge", "Ge", "Ge", "Ge", "Ge", "Ge", "Ge", "Ge", "Ge", "Ge", "Ge", "Ge", "Ge", "Ge", "Ge", "Ge", "Ge", "Ge", "Ge", "Ge", "Ge", "Ge", "Ge", "Ge", "Ge", "Ge", "Ge", "Ge", "Ge", "Ge", "Ge", "Ge", "Ge", "Ge", "Ge", "Ge", "Ge", "Ge", "Ge", "Ge", "Ge", "Ge", "Ge", "Ge", "Ge", "Ge", "Ge", "Ge", "Ge", "Ge", "Ge", "Ge", "Ge", "Ge", "Ge", "Ge", "Ge", "Ge", "Ge", "Ge", "Ge", "Ge", "Ti", "Ti", "Ti", "Ti", "Ti", "Ti", "Ti", "Ti", "Ti", "Ti", "Ti", "Ti", "B", "B", "B", "B", "B", "B", "B", "B", "B", "B", "B", "B", "B", "B", "B", "B", "B", "B", "B", "B", "B", "B", "B", "B", "Ti", "Ti", "Ti", "Ti", "Ti", "Ti", "Ti", "Ti", "Ti", "Ti", "Ti", "Ti", "B", "B", "B", "B", "B", "B", "B", "B", "B", "B", "B", "B", "B", "B", "B", "B", "B", "B", "B", "B", "B", "B", "B", "B", "Ti", "Ti", "Ti", "Ti", "Ti", "Ti", "Ti", "Ti", "Ti", "Ti", "Ti", "Ti", "B", "B", "B", "B", "B", "B", "B", "B", "B", "B", "B", "B", "B", "B", "B", "B", "B", "B", "B", "B", "B", "B", "B", "B"], "cartesian_positions_angstrom": [[-9.989, 2.845, -16.357], [-7.976, 0.517, -16.359], [-6.969, 3.42, -16.356], [-5.968, 6.313, -16.357], [-2.96, 6.888, -16.356], [-2.965, -1.206, -16.351], [-5.975, -1.794, -16.35], [-6.982, -4.688, -16.346], [-4.959, 1.105, -16.335], [-8.984, -2.383, -16.33], [-3.958, 3.993, -16.329], [-1.961, 1.688, -16.32], [-8.311, 2.261, -14.782], [-3.297, 8.638, -14.773], [-7.306, 5.158, -14.769], [-4.3, -2.368, -14.77], [-9.32, -0.644, -14.752], [-6.309, -0.057, -14.748], [-9.652, 1.098, -14.765], [-8.65, 3.999, -14.749], [-7.311, -2.959, -14.727], [-4.296, 5.734, -14.744], [-8.317, -5.846, -14.725], [-4.633, 7.475, -14.752], [-5.295, 2.841, -14.723], [-6.639, 1.681, -14.742], [-3.303, 0.53, -14.71], [-5.638, -3.533, -14.744], [-7.642, -1.221, -14.729], [-4.634, -0.629, -14.724], [-5.631, 4.578, -14.728], [-1.627, -0.052, -14.717], [-2.292, 3.416, -14.682], [-2.623, 5.15, -14.7], [-8.649, -4.113, -14.678], [-3.629, 2.263, -14.669], [-6.989, 3.422, -13.255], [-8.002, 0.534, -13.259], [-9.964, 2.811, -13.247], [-2.953, -1.241, -13.218], [-2.968, 6.929, -13.239], [-5.978, 6.337, -13.241], [-5.955, -1.806, -13.218], [-6.93, -4.72, -13.186], [-8.953, -2.342, -13.139], [-5.025, 1.104, -13.147], [-3.988, 4.03, -13.124], [-1.95, 1.647, -13.11], [-4.24, -2.337, -11.17], [-8.22, 2.229, -11.108], [-3.184, 8.678, -11.086], [-7.241, 5.04, -11.131], [-9.476, -0.55, -11.117], [-6.847, -3.105, -11.037], [-4.424, 6.016, -11.075], [-3.654, 0.34, -11.048], [-6.703, -0.223, -11.09], [-8.242, -6.057, -11.084], [-5.407, 2.958, -11.053], [-2.14, 3.421, -11.059], [-7.988, -0.065, -8.79], [-4.053, 6.868, -8.711], [-3.941, 0.043, -8.594], [-6.113, -3.454, -8.634], [-4.026, -2.328, -7.876], [-8.028, -6.862, -8.699], [-5.949, 3.379, -8.631], [-2.039, 3.477, -8.587], [-2.001, 8.11, -7.905], [-7.977, 4.625, -7.843], [-6.018, 1.095, -7.767], [-8.071, -2.306, -7.754], [-4.026, 4.608, -7.746], [-1.968, 1.184, -7.735], [-8.027, -2.317, -5.325], [-2.007, 8.11, -5.325], [-6.02, 1.158, -5.325], [-8.027, 4.634, -5.325], [-2.007, 1.158, -5.325], [-4.013, 4.634, -5.325], [-4.013, -2.317, -5.325], [-6.02, -1.158, -4.506], [-8.027, 2.317, -4.506], [-4.013, 2.317, -4.506], [-6.02, 5.793, -4.506], [-8.027, -4.634, -4.506], [-2.007, 5.793, -4.506], [-2.007, -1.158, -4.506], [-6.02, -1.158, -2.048], [-8.027, 2.317, -2.048], [-4.013, 2.317, -2.048], [-6.02, 5.793, -2.048], [-8.027, -4.634, -2.048], [-2.007, 5.793, -2.048], [-2.007, -1.158, -2.048], [-4.013, 0.0, -1.229], [-6.02, 3.476, -1.229], [-2.007, 3.476, -1.229], [-4.013, 6.951, -1.229], [-6.02, -3.476, -1.229], [-8.027, 0.0, -1.229], [-2.007, 10.427, -1.229], [-4.013, 0.0, 1.229], [-6.02, 3.476, 1.229], [-2.007, 3.476, 1.229], [-4.013, 6.951, 1.229], [-6.02, -3.476, 1.229], [-8.027, 0.0, 1.229], [0.0, 0.0, 1.229], [-2.007, 1.158, 2.048], [-4.013, 4.634, 2.048], [-8.027, -2.317, 2.048], [-2.007, 8.11, 2.048], [-4.013, -2.317, 2.048], [-6.02, 1.158, 2.048], [-8.027, 4.634, 2.048], [-2.007, 1.158, 4.506], [-4.013, 4.634, 4.506], [-8.027, -2.317, 4.506], [-2.007, 8.11, 4.506], [-4.013, -2.317, 4.506], [-6.02, 1.158, 4.506], [-8.027, 4.634, 4.506], [-8.027, -4.634, 5.325], [-2.007, 5.793, 5.325], [-6.02, -1.158, 5.325], [-8.027, 2.317, 5.325], [-2.007, -1.158, 5.325], [-4.013, 2.317, 5.325], [-6.02, 5.793, 5.325], [-3.986, 2.336, 7.752], [-8.057, -4.619, 7.75], [-2.008, 5.761, 7.753], [-6.044, 5.79, 7.79], [-1.992, -1.176, 7.787], [-6.01, -1.136, 7.784], [-8.029, 2.318, 7.941], [-6.068, -3.459, 8.564], [-4.005, 6.903, 8.572], [-3.973, 0.031, 8.562], [-2.004, 3.475, 8.632], [-5.936, 3.493, 8.669], [-8.049, -0.085, 8.666], [-0.057, 0.063, 8.672], [-6.321, -3.344, 11.015], [-3.983, 6.641, 11.027], [-3.756, 0.18, 11.014], [-8.238, -0.807, 11.036], [-5.216, 3.659, 11.041], [-0.604, 0.592, 11.038], [-1.994, 3.474, 11.108], [-7.931, 4.384, 11.138], [-1.822, 8.321, 11.144], [-6.296, 1.191, 11.151], [-4.026, -2.316, 11.18], [-1.687, 1.716, 13.127], [-8.688, -2.316, 13.124], [-3.691, 4.064, 13.127], [-5.696, 6.373, 13.162], [-2.679, -1.173, 13.156], [-5.687, -1.734, 13.158], [-6.71, -4.674, 13.221], [-6.716, 3.433, 13.226], [-9.666, 2.892, 13.231], [-7.724, 0.611, 13.23], [-2.647, 6.96, 13.232], [-4.711, 1.185, 13.225], [-5.36, -3.473, 14.704], [-4.36, 7.522, 14.709], [-4.348, -0.584, 14.706], [-8.376, -4.054, 14.693], [-4.02, -2.32, 14.719], [-4.024, 5.787, 14.707], [-7.03, -2.896, 14.705], [-2.346, 5.201, 14.696], [-3.344, 2.32, 14.693], [-1.344, -0.004, 14.71], [-5.361, 4.629, 14.706], [-3.014, 0.575, 14.708], [-7.364, -1.16, 14.708], [-2.013, 3.472, 14.696], [-7.032, 5.212, 14.721], [-3.017, 8.684, 14.727], [-6.025, -0.001, 14.724], [-9.032, -0.59, 14.728], [-8.042, -5.795, 14.728], [-5.019, 2.901, 14.728], [-8.033, 2.314, 14.753], [-8.368, 4.056, 14.757], [-9.375, 1.153, 14.761], [-6.357, 1.732, 14.758], [-5.69, 6.369, 16.325], [-2.686, -1.162, 16.326], [-5.692, -1.742, 16.324], [-8.702, -2.324, 16.319], [-1.681, 1.737, 16.319], [-3.683, 4.053, 16.317], [-6.7, -4.632, 16.33], [-2.685, 6.944, 16.333], [-4.683, 1.155, 16.333], [-9.711, 2.895, 16.344], [-6.693, 3.478, 16.342], [-7.697, 0.569, 16.344], [-8.034, 2.314, 17.94], [-9.373, 1.154, 17.941], [-7.03, -2.899, 17.934], [-8.369, -4.058, 17.933], [-8.036, -5.793, 17.937], [-1.347, -0.002, 17.935], [-3.019, 8.685, 17.937], [-4.356, 7.526, 17.935], [-4.021, 5.789, 17.935], [-5.356, 4.632, 17.935], [-9.037, -0.585, 17.936], [-2.347, 5.208, 17.934], [-2.013, 3.473, 17.931], [-3.35, 2.315, 17.932], [-3.016, 0.577, 17.934], [-4.354, -0.583, 17.935], [-4.021, -2.32, 17.935], [-5.359, -3.478, 17.936], [-7.031, 5.213, 17.937], [-8.368, 4.054, 17.94], [-5.021, 2.895, 17.937], [-6.358, 1.734, 17.941], [-6.025, -0.004, 17.938], [-7.364, -1.164, 17.934], [-9.708, 2.895, 19.541], [-8.702, -2.322, 19.54], [-1.677, 1.735, 19.54], [-2.684, -1.161, 19.54], [-5.693, 6.37, 19.54], [-2.682, 6.948, 19.539], [-3.683, 4.053, 19.537], [-4.688, 1.154, 19.539], [-5.694, -1.743, 19.54], [-6.697, -4.634, 19.541], [-6.697, 3.474, 19.54], [-7.698, 0.574, 19.54], [-8.034, 2.315, 21.14], [-9.371, 1.156, 21.142], [-7.03, -2.901, 21.151], [-8.366, -4.057, 21.152], [-8.034, -5.792, 21.147], [-1.345, -0.001, 21.146], [-3.018, 8.688, 21.14], [-4.356, 7.527, 21.143], [-4.021, 5.79, 21.139], [-5.358, 4.632, 21.142], [-9.037, -0.585, 21.142], [-2.345, 5.209, 21.144], [-2.01, 3.473, 21.146], [-3.348, 2.314, 21.142], [-3.016, 0.577, 21.141], [-4.355, -0.585, 21.145], [-4.023, -2.32, 21.145], [-5.36, -3.479, 21.152], [-7.034, 5.213, 21.144], [-8.369, 4.055, 21.146], [-5.023, 2.893, 21.139], [-6.361, 1.734, 21.141], [-6.027, -0.006, 21.143], [-7.364, -1.165, 21.148]]}}], "notes_on_the_results": {"notes": ["at hole barriers under 0.02 eV the Fermi level is inside r²SCAN's own valence band, whose holes may hold the barrier up", "the search could add or remove atoms at the chemical potentials given, as if from a reservoir, and the interface energy includes what that gained; had the two crystals been their only source, with pure elements left over, the same cells would give 3.50 J/m², or less if those elements reacted in turn"]}, "run_times": ["structure search with the learned potential PET-MAD, 2 runs (153 to 263 atoms): 995 to 1,212 s each on 16 vCPUs (AMD EPYC).", "r²SCAN relaxation in our DFT code (153 atoms): 224 s on 16 vCPUs (AMD EPYC).", "r²SCAN single point in our DFT code (153 atoms): 753 s on 16 vCPUs (Intel Xeon).", "r²SCAN relaxation in our DFT code (263 atoms): 437 s on 60 vCPUs (AMD EPYC).", "r²SCAN single point in our DFT code (263 atoms): 242 s on 60 vCPUs (AMD EPYC)."]}